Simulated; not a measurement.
{"material": "amorphous SiO₂/largely crystalline HfO₂ with an oxide layer of 50% Gd and 50% Zr", "family": "dipole layers between amorphous silica and largely crystalline hafnia", "design": {"dopant": "Gd", "codopant": "Zr", "share": 50}, "added_cations_1e14_per_cm2": {"Gd": 3.63, "Zr": 3.63}, "method": "Learned potentials made this structure. NEP89 quenched the two films, and PET-MAD relaxed them, and then, with every mass set to 25 u, melted the middle of the stack at 5000 K, held it at 3200 K for 4.5 ps, cooled it to 1400 K in 9 ps and then to 100 K, and relaxed it. r²SCAN in VASP at 420 eV (PAW, Γ point, dipole correction) then relaxed it for up to 12 steps, towards 0.12 eV/Å. Atoms tagged 0 stayed where the potentials put them, and those tagged 2 moved as one body. A threshold shift is the vacuum step of a blank, which is the same stack with a layer of HfO₂, less this stack's. The learned potential is poor for open 4f shells, so it melted Y in place of Gd, and only the DFT relaxation tells the two apart. There Gd is trivalent, with its 4f electrons held in the core, so their levels are left out of the gap. Our DFT code has no PAW file of Eu, Gd or Yb with 4f in the core, so VASP calculated these cells. The undoped ones are our DFT code's.", "check_against_measurements": "This method missed its check: for six elements, differences between mean shifts were 0.32 V off, where 0.25 was allowed and predicting no change gives 0.44. That supports a large change's direction, and not its size. The other quantities are unchecked. Measured with Gd alone, in other stacks: about −0.35 V from a cap of unknown dose, though +0.11 V without the gate's silicon overlayer (Caraveo-Frescas et al., Applied Physics Letters, 2012). No measured shift was compared for Zr.", "limits": "There is no silicon channel, gate metal or fixed charge, and the layer was put at the interface by hand. The potentials have no explicit long-range electrostatics. PET-MAD's energies favour large dipoles more than r²SCAN's do, so it probably exaggerates differences between layers. The slab's free faces can set its gap. The melt's height is fixed by an assumed volume for each oxide, which the added thickness mostly repeats.", "note": "This is one small glass. Its step scatters from glass to glass by 0.6 to 1.2 V, depending on the layer, so only the mean of many is a prediction. A state's shares are of its weight inside VASP's PAW spheres, and another division would give other shares.", "zero_of_the_shifts": "The blank only adds HfO₂ to HfO₂, which should shift nothing, yet its vacuum step lies 0.26 ± 0.05 V from that of the stack with no layer, for an unknown cause. So the zero of these shifts is unsure by about that much, and those from the blank were mostly more negative than the measured ones. This layer's mean shift is negative from the blank and positive from the stack with no layer, so the calculation doesn't show which way it moves a threshold.", "threshold_shift_of_all_cells_V": {"mean": -0.202, "standard_error": 0.063, "cells": 128, "mean_from_the_stack_with_no_layer": 0.063}, "r2SCAN": {"vacuum_step_hafnia_less_silica_eV": -2.594, "slab_gap_eV": 3.697, "highest_filled_state_shares": {"O": 0.96, "Si": 0.0, "Hf": 0.02, "Gd": 0.02, "Zr": 0.01}, "lowest_empty_state_shares": {"O": 0.15, "Si": 0.0, "Hf": 0.85, "Gd": 0.0, "Zr": 0.0}, "threshold_shift_V": 0.933, "largest_force_left_eV_per_angstrom": 0.092, "dopants": {"Gd": {"effective_coordination_number": 6.08, "oxygen_bond_angstrom": 2.316, "share_of_its_oxygens_on_Si": 0.38, "share_of_its_oxygens_on_Hf": 0.62}, "Zr": {"effective_coordination_number": 4.88, "oxygen_bond_angstrom": 2.062, "share_of_its_oxygens_on_Si": 0.44, "share_of_its_oxygens_on_Hf": 0.5}}, "Si_O_Si_bridges": 41, "oxygens_on_one_Si": 14, "O_O_bonds": 0}, "structure_from_the_learned_potentials": {"cell_angstrom": [10.5, 10.5, 29.0], "elements": "O O O O O O Si O O O O Si O Si O O O O O O Si Si O O O Si O O Si Si O O Si O O O Si Si O O O Si O Si O Si O O O O O Si Si Si O O Si Si O Si O Si O Si O O O Si O O O Si O Hf Hf O O Hf O Hf Hf O O Hf O O Hf O O O O O Hf Hf Hf O O O O O O Hf O Hf O O O Hf O Hf O Hf Hf Hf O O Hf O O O O O O Hf O O O O O O O O Hf O O O Hf Hf O O Hf Hf O O O Gd O O Zr O Zr O O O O Gd O Gd Zr O Zr Gd O O O O", "tags": "0111001010010010101010111001010000101100101101000110011100100100110111011222112211222222211111112221222212221112211111212111122211211221212221111111111111111111111111", "positions_angstrom": [[5.513, 0.102, 5.615], [9.635, 0.639, 9.837], [9.212, 4.362, 11.422], [6.298, 7.863, 10.669], [1.048, 9.253, 6.378], [4.401, 6.578, 8.503], [4.326, 3.55, 9.716], [0.268, 1.223, 5.574], [4.581, 2.366, 10.838], [9.171, 1.807, 7.56], [7.974, 6.078, 5.446], [4.95, 3.535, 11.973], [6.774, 4.021, 6.424], [9.333, 6.546, 8.187], [8.764, 9.173, 11.145], [2.059, 8.61, 8.692], [1.046, 9.53, 10.798], [5.366, 3.629, 8.506], [9.461, 6.478, 9.78], [2.837, 3.448, 9.065], [5.059, 7.825, 9.517], [8.251, 4.642, 6.224], [7.211, 5.174, 16.491], [6.911, 7.297, 14.965], [4.051, 3.621, 13.305], [6.03, 10.327, 8.629], [4.247, 4.987, 6.461], [6.556, 10.438, 10.167], [10.263, 1.562, 8.712], [2.255, 8.539, 10.297], [8.074, 7.434, 7.633], [4.642, 2.486, 6.206], [9.298, 1.867, 5.94], [9.106, 3.44, 5.502], [10.291, 0.659, 12.316], [2.879, 0.58, 6.114], [7.094, 9.248, 11.201], [1.274, 7.153, 12.763], [4.71, 0.629, 8.088], [7.489, 8.835, 5.519], [10.394, 2.783, 13.663], [4.408, 0.924, 6.498], [2.146, 7.348, 11.398], [0.89, 1.806, 12.754], [7.22, 0.104, 7.575], [5.434, 7.696, 15.6], [5.75, 8.758, 8.392], [9.016, 5.047, 7.613], [2.831, 7.26, 6.558], [1.546, 2.552, 11.442], [1.993, 1.246, 13.808], [1.318, 0.357, 6.494], [1.547, 7.996, 7.285], [1.499, 3.496, 10.088], [1.774, 6.093, 13.871], [1.093, 5.01, 10.5], [7.268, 7.373, 6.199], [4.265, 6.544, 6.881], [9.343, 6.451, 15.95], [5.257, 3.793, 6.893], [1.049, 0.831, 8.031], [7.912, 6.081, 15.322], [5.643, 7.14, 6.239], [7.098, 10.354, 5.963], [4.545, 4.729, 10.862], [3.892, 8.674, 10.317], [0.276, 7.023, 7.567], [10.058, 10.164, 11.047], [5.025, 6.565, 16.708], [0.247, 2.989, 9.227], [8.124, 0.929, 5.302], [10.131, 5.598, 10.973], [9.173, 3.34, 19.904], [0.418, 1.897, 23.268], [0.419, 7.152, 23.266], [5.671, 3.05, 23.689], [7.415, 8.937, 18.053], [5.904, 10.401, 17.942], [9.172, 8.302, 23.69], [9.169, 9.737, 22.162], [0.585, 2.419, 19.657], [6.093, 1.285, 16.444], [2.163, 8.299, 23.692], [7.418, 7.153, 23.271], [7.418, 0.648, 21.681], [3.918, 0.648, 21.679], [2.168, 4.486, 22.169], [5.669, 8.301, 23.698], [9.169, 5.859, 23.639], [7.09, 3.469, 18.074], [5.737, 4.015, 20.109], [2.473, 1.605, 19.091], [7.292, 7.868, 19.719], [1.963, 10.461, 17.721], [7.25, 2.429, 19.756], [2.042, 9.326, 20.001], [7.422, 3.374, 21.874], [3.918, 5.899, 21.684], [0.422, 5.89, 21.686], [5.153, 3.7, 15.659], [0.42, 3.365, 21.877], [3.918, 7.15, 23.27], [5.666, 0.61, 23.636], [2.167, 9.735, 22.161], [2.119, 3.966, 20.125], [0.418, 8.614, 21.868], [2.171, 5.857, 23.64], [5.67, 4.49, 22.165], [0.046, 0.721, 18.892], [3.938, 2.86, 19.676], [0.343, 0.704, 16.468], [5.668, 9.738, 22.167], [9.172, 4.488, 22.168], [0.508, 7.889, 19.628], [5.362, 6.911, 19.388], [0.174, 8.769, 17.85], [2.009, 5.205, 18.34], [5.4, 1.526, 19.251], [2.166, 3.047, 23.697], [5.764, 9.348, 20.087], [3.919, 3.373, 21.88], [7.816, 0.873, 18.612], [0.158, 6.091, 18.77], [5.85, 5.33, 18.178], [9.168, 8.63, 20.134], [9.167, 0.607, 23.634], [3.919, 8.621, 21.881], [0.418, 0.64, 21.683], [4.235, 7.609, 14.509], [2.265, 3.49, 15.453], [7.417, 5.9, 21.686], [8.328, 10.199, 15.802], [9.186, 10.228, 17.578], [9.169, 3.049, 23.694], [5.667, 5.859, 23.639], [3.987, 9.649, 18.231], [7.419, 1.904, 23.264], [3.908, 8.308, 19.676], [7.418, 8.621, 21.88], [2.167, 0.605, 23.633], [3.917, 1.9, 23.265], [7.032, 3.026, 16.0], [3.047, 0.984, 16.357], [4.757, 0.619, 14.107], [3.944, 4.305, 18.257], [3.054, 9.672, 14.498], [8.017, 4.977, 14.137], [10.321, 6.63, 12.22], [3.874, 2.214, 14.993], [0.686, 3.523, 17.91], [8.344, 3.478, 12.956], [9.151, 3.23, 16.187], [7.484, 1.988, 14.268], [5.583, 9.275, 16.014], [6.825, 9.65, 12.75], [0.793, 7.474, 15.724], [6.533, 3.484, 12.228], [3.506, 5.372, 14.944], [0.51, 2.54, 15.722], [7.674, 6.095, 18.882], [6.75, 0.056, 14.56], [9.14, 4.763, 17.874], [2.19, 9.008, 16.307], [2.113, 5.995, 16.568], [2.474, 6.907, 19.35], [1.223, 8.509, 13.682]]}, "structure_after_r2SCAN": {"cell_angstrom": [10.5, 10.5, 29.0], "elements": "O O O O O O Si O O O O Si O Si O O O O O O Si Si O O O Si O O Si Si O O Si O O O Si Si O O O Si O Si O Si O O O O O Si Si Si O O Si Si O Si O Si O Si O O O Si O O O Si O Hf Hf O O Hf O Hf Hf O O Hf O O Hf O O O O O Hf Hf Hf O O O O O O Hf O Hf O O O Hf O Hf O Hf Hf Hf O O Hf O O O O O O Hf O O O O O O O O Hf O O O Hf Hf O O Hf Hf O O O Gd O O Zr O Zr O O O O Gd O Gd Zr O Zr Gd O O O O", "tags": "0111001010010010101010111001010000101100101101000110011100100100110111011222112211222222211111112221222212221112211111212111122211211221212221111111111111111111111111", "positions_angstrom": [[5.513, 0.102, 5.615], [9.637, 0.62, 9.823], [9.204, 4.281, 11.344], [6.319, 7.797, 10.624], [1.048, 9.253, 6.378], [4.401, 6.578, 8.503], [4.325, 3.518, 9.702], [0.268, 1.223, 5.574], [4.597, 2.303, 10.787], [9.171, 1.807, 7.56], [7.974, 6.078, 5.446], [4.955, 3.446, 11.945], [6.774, 4.021, 6.424], [9.333, 6.546, 8.187], [8.792, 9.12, 11.091], [2.059, 8.61, 8.692], [1.077, 9.533, 10.803], [5.366, 3.629, 8.506], [9.454, 6.464, 9.779], [2.837, 3.448, 9.065], [5.065, 7.806, 9.5], [8.251, 4.642, 6.224], [7.197, 4.988, 16.371], [6.918, 7.137, 14.868], [4.044, 3.485, 13.269], [6.03, 10.327, 8.629], [4.247, 4.987, 6.461], [6.574, 10.404, 10.167], [10.263, 1.562, 8.712], [2.268, 8.528, 10.284], [8.074, 7.434, 7.633], [4.642, 2.486, 6.206], [9.298, 1.867, 5.94], [9.106, 3.44, 5.502], [10.275, 0.63, 12.284], [2.879, 0.58, 6.114], [7.122, 9.173, 11.145], [1.254, 7.079, 12.704], [4.71, 0.629, 8.088], [7.489, 8.835, 5.519], [10.427, 2.727, 13.622], [4.408, 0.924, 6.498], [2.114, 7.308, 11.342], [0.908, 1.751, 12.704], [7.22, 0.104, 7.575], [5.45, 7.556, 15.491], [5.75, 8.758, 8.392], [9.016, 5.047, 7.613], [2.831, 7.26, 6.558], [1.571, 2.508, 11.414], [1.993, 1.152, 13.754], [1.318, 0.357, 6.494], [1.547, 7.996, 7.285], [1.504, 3.48, 10.077], [1.786, 6.007, 13.783], [1.092, 4.986, 10.506], [7.268, 7.373, 6.199], [4.265, 6.544, 6.881], [9.313, 6.305, 15.94], [5.257, 3.793, 6.893], [1.049, 0.831, 8.031], [7.921, 5.925, 15.237], [5.643, 7.14, 6.239], [7.098, 10.354, 5.963], [4.536, 4.67, 10.877], [3.904, 8.65, 10.32], [0.276, 7.023, 7.567], [10.069, 10.127, 11.014], [5.042, 6.422, 16.599], [0.239, 2.987, 9.232], [8.124, 0.929, 5.302], [10.11, 5.546, 10.944], [9.17, 3.148, 19.818], [0.413, 1.574, 23.143], [0.414, 6.829, 23.141], [5.666, 2.727, 23.564], [7.421, 8.763, 17.957], [5.915, 10.225, 17.827], [9.167, 7.978, 23.566], [9.164, 9.414, 22.037], [0.59, 2.232, 19.541], [6.108, 1.124, 16.366], [2.158, 7.976, 23.567], [7.413, 6.83, 23.146], [7.413, 0.325, 21.556], [3.913, 0.324, 21.554], [2.164, 4.163, 22.044], [5.664, 7.978, 23.573], [9.164, 5.536, 23.514], [7.08, 3.298, 17.974], [5.726, 3.779, 20.005], [2.469, 1.41, 19.009], [7.279, 7.671, 19.583], [1.972, 10.296, 17.63], [7.241, 2.238, 19.624], [2.044, 9.105, 19.896], [7.417, 3.051, 21.75], [3.913, 5.576, 21.559], [0.416, 5.567, 21.561], [5.171, 3.54, 15.615], [0.415, 3.042, 21.752], [3.913, 6.827, 23.145], [5.66, 0.287, 23.511], [2.162, 9.412, 22.036], [2.123, 3.749, 20.01], [0.413, 8.291, 21.743], [2.166, 5.534, 23.516], [5.665, 4.167, 22.04], [0.042, 0.548, 18.787], [3.943, 2.665, 19.547], [0.351, 0.515, 16.384], [5.663, 9.415, 22.042], [9.167, 4.165, 22.043], [0.514, 7.697, 19.507], [5.342, 6.714, 19.254], [0.165, 8.594, 17.757], [2.018, 5.024, 18.243], [5.404, 1.331, 19.14], [2.161, 2.724, 23.572], [5.758, 9.114, 19.982], [3.914, 3.05, 21.755], [7.819, 0.699, 18.492], [0.183, 5.912, 18.673], [5.831, 5.149, 18.036], [9.163, 8.421, 20.02], [9.162, 0.284, 23.51], [3.914, 8.298, 21.756], [0.413, 0.317, 21.558], [4.255, 7.49, 14.398], [2.269, 3.345, 15.416], [7.412, 5.577, 21.562], [8.337, 10.06, 15.728], [9.195, 10.059, 17.485], [9.164, 2.726, 23.569], [5.662, 5.536, 23.514], [4.005, 9.494, 18.141], [7.414, 1.581, 23.139], [3.91, 8.118, 19.538], [7.413, 8.298, 21.755], [2.162, 0.282, 23.508], [3.912, 1.577, 23.14], [7.044, 2.853, 15.911], [3.035, 0.828, 16.287], [4.775, 0.509, 14.034], [3.943, 4.126, 18.159], [3.069, 9.546, 14.424], [8.106, 4.85, 14.045], [10.291, 6.552, 12.211], [3.88, 2.081, 14.941], [0.7, 3.334, 17.815], [8.373, 3.345, 12.86], [9.148, 3.034, 16.106], [7.498, 1.855, 14.181], [5.601, 9.124, 15.93], [6.852, 9.524, 12.704], [0.779, 7.332, 15.658], [6.532, 3.419, 12.213], [3.522, 5.244, 14.844], [0.528, 2.37, 15.661], [7.63, 5.906, 18.769], [6.767, -0.062, 14.48], [9.135, 4.597, 17.778], [2.232, 8.838, 16.265], [2.112, 5.829, 16.496], [2.479, 6.715, 19.246], [1.188, 8.424, 13.635]]}, "run_times": ["melt and quench of 2 cells with the learned potential PET-MAD, 64 runs (166 atoms): 2,068 to 4,930 s each on 4 vCPUs (AMD EPYC, Intel Xeon).", "r²SCAN relaxation in VASP, 128 runs (166 atoms): 1,004 to 11,550 s each on 16 vCPUs (AMD EPYC, Intel Xeon).", "HSE06 single point in VASP, 4 runs (166 atoms): 1,607 to 2,056 s each on 16 vCPUs (AMD EPYC, Intel Xeon)."]}